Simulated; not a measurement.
{"formula": "Ra3Ga3NbSi2O14", "space_group": "P321", "property": "electric field gradients and quadrupole couplings", "method": {"name": "r²SCAN", "program": "dft", "known_error": "In our tests on 74 crystals, 83 quadrupole couplings of various elements lay typically 10% from the measured ones, and within 25% four times in five, though small ones can be far off."}, "notes": ["The gradients are for atoms at rest. Vzz is the tensor's principal value of largest size. A coupling is the size of eQVzz/h, for the isotope's tabulated quadrupole moment Q (Stone, IAEA, INDC(NDS)-0833, 2021). A site's number counts its element's sites in the structure's order.", "We haven't compared a gradient at Ra with measurement, so the known error doesn't cover it.", "The values leave out spin–orbit coupling.", "The remaining notes are on the crystal's structure and ground state.", "Nearly all the compounds of Ra from which the hull is built are copies of like elements' compounds, so a missing competing phase is likelier than usual.", "In a wide-gap oxide of Ti, V, Nb, Ta, Mo or W, the gap in r²SCAN is typically 0 to 15% below the measured edge of absorption, by our tests."], "values": {"sites": {"Ra": {"Vzz_1e21_V_per_m2": -22.3, "asymmetry": 0.58}, "Ga": {"Vzz_1e21_V_per_m2": -7.18, "asymmetry": 0.07, "Vzz_axis": "at 26° to its shortest bond (to O)", "isotope": "69Ga", "quadrupole_coupling_size_MHz": 29.7, "highest_NQR_line_MHz": 14.9}, "Nb": {"Vzz_1e21_V_per_m2": -5.89, "asymmetry": 0.0, "isotope": "93Nb", "quadrupole_coupling_size_MHz": 45.6, "highest_NQR_line_MHz": 7.59}, "Si": {"Vzz_1e21_V_per_m2": -2.24, "asymmetry": 0.0}, "O1": {"Vzz_1e21_V_per_m2": 4.01, "asymmetry": 0.0, "isotope": "17O", "quadrupole_coupling_size_MHz": 2.48, "highest_NQR_line_MHz": 0.745}, "O2": {"Vzz_1e21_V_per_m2": 6.7, "asymmetry": 0.16, "isotope": "17O", "quadrupole_coupling_size_MHz": 4.15, "highest_NQR_line_MHz": 1.24}, "O3": {"Vzz_1e21_V_per_m2": 7.48, "asymmetry": 0.26, "isotope": "17O", "quadrupole_coupling_size_MHz": 4.63, "highest_NQR_line_MHz": 1.37}}}, "structure": {"cell": {"a": 8.654, "c": 5.265}, "sites": [["Ra", "3e", 0.431, 0, 0], ["Ga", "3f", 0.7427, 0, 0.5], ["Nb", "1a", 0, 0, 0], ["Si", "2d", "1/3", "2/3", 0.4885], ["O", "2d", "1/3", "2/3", 0.7912], ["O", "6g", 0.1001, 0.8861, 0.7756], ["O", "6g", 0.1788, 0.7032, 0.3671]], "relaxed_in": "r²SCAN", "starting_structure": "a guess, made by putting other elements into another crystal's structure, with its cell estimated from like compounds, by learned potentials and a fit to DFT's volumes"}, "ground_state": {"method": "r²SCAN", "program": "dft", "energy_above_hull_meV_per_atom": 0, "magnetic_order": "none"}, "notes_on_the_results": {"notes": ["Among the atoms of Ga, Vzz lies along 3 different directions.", "By Löwdin's projections, Ga's p orbital along the axis of Vzz holds 0.44 electrons, and the two across it 0.41 each on average. These counts move charge from anions to cations, so they compare only between sites with like neighbours, and to about 0.03 electron. In our tests an imbalance of under 0.2 electron followed the gradient poorly."]}, "run_times": {"this_property": ["r²SCAN single point with electric field gradients (23 atoms, 144 k-points): 95 s on 4 vCPUs (Intel Xeon).", "r²SCAN single point (23 atoms, 144 k-points): 1.9 min on 4 vCPUs (Intel Xeon).", "Together these used 14 vCPU-minutes."]}}